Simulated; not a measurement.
{"formula": "C9H6BrNO", "space_group": "C2/c", "property": "Bader charges", "method": {"name": "r²SCAN+rVV10, with Bader's analysis of the density", "program": "our DFT code", "known_error": "In our tests on over 100 crystals, our DFT code's and VASP's mean charges of an element differed by 0.01 e in the median, and by about 0.3 e at most, in perchlorates, where our DFT code's match a calculation with all the electrons."}, "notes": ["Sites are numbered by element in the order of the structure's list, and are given only where an element's atoms differ by 0.05 e or more.", "A Bader charge is not an oxidation state: in a salt it's usually smaller, and in an alloy it also counts how the atoms share the space.", "Our own script averages the atoms' charges, and gives any maximum of the density on a bond between two like atoms of a non-metal or metalloid to those atoms.", "The remaining notes are on the crystal's structure and ground state.", "In a crystal of molecules, the gap in r²SCAN+rVV10 was typically 35 to 45% narrower than by G₀W₀ in our tests."], "structure": {"cell": {"a": 25.694, "b": 3.899, "c": 16.315, "beta": 112.22}, "sites": [["C", "8f", 0.0333, 0.0772, 0.1196], ["C", "8f", 0.0782, 0.1816, 0.0962], ["C", "8f", 0.093, 0.1625, 0.7504], ["C", "8f", 0.0997, 0.3364, 0.8308], ["C", "8f", 0.132, 0.1051, 0.1527], ["C", "8f", 0.1413, 0.0735, 0.732], ["C", "8f", 0.1538, 0.4251, 0.8862], ["C", "8f", 0.1954, 0.1653, 0.7921], ["C", "8f", 0.2013, 0.3411, 0.868], ["H", "8f", 0.0099, 0.1305, 0.4235], ["H", "8f", 0.0209, 0.2817, 0.8189], ["H", "8f", 0.0703, 0.3174, 0.0347], ["H", "8f", 0.1677, 0.1809, 0.1367], ["H", "8f", 0.232, 0.0907, 0.7783], ["H", "8f", 0.2424, 0.4124, 0.9154], ["O", "8f", 0.0564, 0.4143, 0.8528], ["N", "8f", 0.0402, 0.0882, 0.6936], ["Br", "8f", 0.1632, 0.3495, 0.4936]], "relaxed_in": "r²SCAN+rVV10", "starting_structure": "a measured one from the Crystallography Open Database"}, "values": {"mean_charges_e": {"C": 0.18, "H": 0.17, "O": -1.23, "N": -1.32, "Br": -0.08}, "charges_of_unlike_sites_e": {"C1": 0.58, "C2": -0.03, "C3": 0.53, "C4": 0.69, "C5": -0.04, "C6": 0.0, "C7": -0.09, "C8": -0.02, "C9": 0.01, "H1": 0.08, "H2": 0.64, "H3": 0.09, "H4": 0.06, "H5": 0.04, "H6": 0.08}, "mean_basin_volumes_Å3": {"C": 9.9, "H": 5.9, "O": 16.7, "N": 14.1, "Br": 33.5}}, "ground_state": {"method": "r²SCAN+rVV10", "program": "our DFT code", "energy_above_hull_meV_per_atom": 292, "magnetic_order": "none"}, "notes_on_the_results": {"notes": ["The remaining notes are on the crystal's structure and ground state.", "Its volume ends 6% smaller than in the measured structure from which it began. The calculation leaves out thermal and zero-point expansion."]}, "run_times": {"this_property": ["Our DFT code, r²SCAN+rVV10 single point with Bader charges (72 atoms, 60 k-points): 35 s on 16 vCPUs (Intel Xeon)."]}}